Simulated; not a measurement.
{"formula": "C14H14Cl2FeN3O3", "space_group": "P-1", "property": "orbital make-up of the electronic states", "method": {"name": "r²SCAN+rVV10, with Löwdin's projections of the states", "program": "our DFT code", "known_error": "In our tests on 61 crystals, our DFT code and VASP agreed within 0.05 eV on a centre and 1 point on a share nine times in ten, but another choice of orbitals often changes a share by 10 to 60% of itself, and typically moves a centre by 0.1 eV, or by 0.3 for an early metal's d and 0.7 for a metal's p."}, "notes": ["Our DFT code projects the states on free atoms' orbitals, made orthogonal by Löwdin's method, and our own script averages over energy, so counts and shares are approximate.", "A shell's centre is the mean energy of the middle 80% of its filled states, over all its element's atoms, and its marks are the means around their 10% and 90% points. Its count includes its share of the bonds, so a formally empty shell has one too.", "Energies are from the valence-band top, and states are counted down to −12 eV. A shell may have gaps between its marks, so its centre is a mean and needn't be a level. Weight in a distant band can pull a mark far out, and the centre too.", "The shares of the highest filled and the lowest empty state are means over any states that are degenerate with them. Those within 0.3 eV can differ, since a flatter band nearby can outweigh that state.", "The rest of the states lies in shells that aren't named, such as most elements' outer s, or in no orbital, as between the atoms. Most metals' empty p shells aren't projected on, so their neighbours' counts and shares take in part of that weight.", "The remaining notes are on the crystal's structure and ground state.", "Without a U, the gap in r²SCAN+rVV10 of a compound with moments on an open d shell can be several times too narrow.", "r²SCAN+rVV10 can choose the wrong magnetic order, or give one to a crystal that really has none."], "caution": "Some of these results are doubtful; see the notes after them.", "structure": {"cell": {"a": 8.387, "b": 8.515, "c": 11.897, "alpha": 99.31, "beta": 99.34, "gamma": 111.35}, "sites": [["N", "2i", 0.1191, 0.0298, 0.3085], ["N", "2i", 0.2647, 0.8401, 0.4004], ["N", "2i", 0.265, 0.6206, 0.2194], ["H", "2i", 0.0042, 0.0804, 0.1596], ["H", "2i", 0.0406, 0.6696, 0.7301], ["H", "2i", 0.0565, 0.4098, 0.4905], ["H", "2i", 0.1963, 0.2391, 0.5889], ["H", "2i", 0.1835, 0.5195, 0.0401], ["H", "2i", 0.3034, 0.0747, 0.9244], ["H", "2i", 0.3519, 0.1579, 0.8013], ["H", "2i", 0.3309, 0.3153, 0.0425], ["H", "2i", 0.3369, 0.8493, 0.7895], ["H", "2i", 0.4749, 0.0621, 0.0912], ["H", "2i", 0.5094, 0.0161, 0.3212], ["H", "2i", 0.4813, 0.7737, 0.0666], ["H", "2i", 0.5089, 0.5076, 0.4172], ["H", "2i", 0.5048, 0.3143, 0.2367], ["Fe", "2i", 0.161, 0.8133, 0.2225], ["C", "2i", 0.0184, 0.2583, 0.3168], ["C", "2i", 0.0432, 0.1197, 0.2546], ["C", "2i", 0.0733, 0.3029, 0.4384], ["C", "2i", 0.1525, 0.2097, 0.4942], ["C", "2i", 0.1739, 0.0742, 0.4259], ["C", "2i", 0.2612, 0.9707, 0.4807], ["C", "2i", 0.2572, 0.5132, 0.1217], ["C", "2i", 0.3415, 0.4002, 0.1241], ["C", "2i", 0.3438, 0.7321, 0.4301], ["C", "2i", 0.3514, 0.6165, 0.3237], ["C", "2i", 0.4047, 0.1163, 0.8756], ["C", "2i", 0.4367, 0.3998, 0.2309], ["C", "2i", 0.4401, 0.5084, 0.3325], ["C", "2i", 0.4544, 0.9665, 0.8351], ["O", "2i", 0.3223, 0.0125, 0.5877], ["O", "2i", 0.4021, 0.7227, 0.5289], ["O", "2i", 0.432, 0.9987, 0.2446], ["Cl", "2i", 0.1175, 0.3847, 0.788], ["Cl", "2i", 0.1189, 0.8335, 0.034]], "relaxed_in": "r²SCAN+rVV10", "starting_structure": "a measured one from the Crystallography Open Database"}, "values": {"filled_shells": {"N 2p": {"electrons_per_atom": 3.6, "centre_eV": -4.48, "lower_mark_eV": -9.3, "upper_mark_eV": -1.0}, "H 1s": {"electrons_per_atom": 0.7, "centre_eV": -5.54, "lower_mark_eV": -10.0, "upper_mark_eV": -2.6}, "Fe 3d": {"electrons_per_atom": 5.8, "centre_eV": -4.07, "lower_mark_eV": -5.7, "upper_mark_eV": -1.1}, "C 2p": {"electrons_per_atom": 2.7, "centre_eV": -5.03, "lower_mark_eV": -9.5, "upper_mark_eV": -1.6}, "O 2p": {"electrons_per_atom": 4.7, "centre_eV": -3.55, "lower_mark_eV": -7.4, "upper_mark_eV": -0.6}, "Cl 3p": {"electrons_per_atom": 5.6, "centre_eV": -1.64, "lower_mark_eV": -3.3, "upper_mark_eV": -0.8}}, "shares_within_0.3_eV_of_the_valence_band_top_percent": {"N 2p": 32, "Fe 3d": 21, "Cl 3p": 18, "O 2p": 16, "C 2p": 4, "H 1s": 1, "the rest": 8}, "shares_within_0.3_eV_of_the_conduction_band_bottom_percent": {"Fe 3d": 83, "Cl 3p": 8, "C 2p": 4, "O 2p": 2, "N 2p": 1, "the rest": 2}, "shares_of_the_highest_filled_state_percent": {"N 2p": 31, "Fe 3d": 21, "Cl 3p": 18, "O 2p": 16, "C 2p": 5, "H 1s": 1, "the rest": 7}, "shares_of_the_lowest_empty_state_percent": {"Fe 3d": 79, "C 2p": 10, "Cl 3p": 6, "O 2p": 3, "N 2p": 1, "the rest": 1}}, "ground_state": {"method": "r²SCAN+rVV10", "program": "our DFT code", "energy_above_hull_meV_per_atom": 222, "magnetic_order": "antiferromagnetic"}, "notes_on_the_results": {"notes": ["What a shell has below the lowest energy that is counted, as in the 2s bands of N, O and F, is left out, so its count can be short. That limit may run through a band here, so the marks and centres of H 1s may depend on it."]}, "run_times": {"this_property": ["Our DFT code, r²SCAN+rVV10 single point with density of states (74 atoms, 48 k-points, 320-point k-mesh for the density of states, spin-polarised): 34 min on 16 vCPUs (Intel Xeon)."]}}